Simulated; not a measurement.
{"formula": "CaRu4Si2", "space_group": "Cmmm", "property": "Mössbauer parameters", "of": {"nucleus": "99Ru"}, "method": {"name": "r²SCAN", "program": "dft", "known_error": "In our tests its isomer shifts missed 11 measured ones by 0.06 mm/s on average, of a range of 1.9."}, "notes": ["The parameters are for atoms at rest. Velocities are for the γ ray of 89.4 keV. The coupling is eQVzz, for the excited level's tabulated quadrupole moment Q of +231 mb (Stone, IAEA, INDC(NDS)-0833, 2021). A site's number counts its element's sites in the structure's order.", "The isomer shift is against Ru metal, from the density at the nucleus by a straight line that is fitted to the measured shifts of 11 sites. Four of those are complex ions, which we calculated in salts of our own choice. We haven't compared this nucleus's calculated couplings with measured ones."], "values": {"sites": {"Ru1": {"isomer_shift_mm_per_s": -0.03, "quadrupole_coupling_mm_per_s": 0.34, "Vzz_1e21_V_per_m2": 4.35, "asymmetry": 0.62, "Vzz_axis": "along a"}, "Ru2": {"isomer_shift_mm_per_s": -0.11, "quadrupole_coupling_mm_per_s": 0.34, "Vzz_1e21_V_per_m2": 4.4, "asymmetry": 0.06, "Vzz_axis": "along c"}}, "mean_isomer_shift_mm_per_s": -0.07}, "structure": {"cell": {"a": 3.97, "b": 13.975, "c": 3.946}, "sites": [["Ca", "2a", 0, 0, 0], ["Ru", "4i", 0, 0.3082, 0], ["Ru", "4j", 0, 0.1883, 0.5], ["Si", "4j", 0, 0.4121, 0.5]], "relaxed_in": "r²SCAN", "starting_structure": "a calculated one from the Alexandria database"}, "ground_state": {"method": "r²SCAN", "program": "dft", "energy_above_hull_meV_per_atom": 72, "magnetic_order": "none"}, "notes_on_the_results": {"notes": ["By Löwdin's projections, Ru1's d orbitals hold 7.23 electrons, and dxy + dx²−y² − (dxz + dyz)/2 − dz² is +0.09, with z along the axis of Vzz; Ru2's d orbitals hold 7.30 electrons, and dxy + dx²−y² − (dxz + dyz)/2 − dz² is +0.09, with z along the axis of Vzz. These counts move charge from anions to cations, so they compare only between sites with like neighbours, and to about 0.03 electron. A positive imbalance makes Vzz more positive, but uneven p orbitals, which aren't counted, often outweigh it."]}, "run_times": {"this_property": ["r²SCAN single point with electric field gradients, 2 runs (7 atoms): 12 s (1,728 k-points) and 21 s (3,822 k-points) on 16 vCPUs (Intel Xeon).", "r²SCAN single point (7 atoms, 800 k-points): 29 s on 4 vCPUs (Intel Xeon).", "Together these used 11 vCPU-minutes."]}}